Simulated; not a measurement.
{"step": "CH3C(NH)NH2* → CH3C(N)NH2* + H*", "face": "Co(0001)", "about": "Part of a network of reactions for the thermal atomic layer deposition of Co on itself. The slab was cut from the crystal at rev-vdW-DF2's lattice (a = 2.478, c = 4.003 Å), and is 6.0 Å thick, with its lowest 50% of atoms held. It's a magnet in rev-vdW-DF2, with up to 1.7 μB on an atom, and the learned potentials that proposed its structures take no spin. In rev-vdW-DF2's tests of this slab with Cl, CO and an adatom, a finer k-mesh than the energies' moved an energy of adsorption by up to 0.02 eV (1.2%), a wider cell (where the site was the same) by 0.01 eV (0.7%), and more held layers by 0.02 eV (0.9%), where the percentages are of those energies' mean size. r²SCAN+rVV10 makes the clean slab a stronger magnet than rev-vdW-DF2 does (1.80 μB an atom against 1.67), and can stand apart on it: counted from CH₄ and H₂, it puts a C atom 0.67 eV higher, against at most 0.13 on the pure metals without spin.", "method": "Plane-wave PAW DFT in our DFT code. rev-vdW-DF2 made the structures and vibrations, from starts that learned potentials proposed, and r²SCAN+rVV10, optB88-vdW and RPBE are single points on those structures. optB88-vdW is close kin to rev-vdW-DF2, so their agreement shows little, and RPBE has no dispersion, so it binds large fragments too weakly. A star marks what is adsorbed. Each fragment is alone in its cell on a clean face, where a film that grows is crowded and rough. Energies are electronic, with no zero-point energy unless they say so. The slab is Co64, with its lowest 32 atoms held, in a cell of 0.85 nm² by 25 Å, with a dipole correction. Its k-mesh is 2×2 shifted for structures and 3×3 shifted for energies, which are extrapolated from a Gaussian smearing of 0.2 eV. Each energy had a search for lower electronic states. rev-vdW-DF2's also tested for a magnet, and the other methods have spin only where it found one. Wavenumbers are with the slab held still, so by the reduced mass the stretch of a bond to one of its atoms is too low, by up to about half where that atom is much the lighter. Reactants and products are each at their lowest found, and apart, from runs that aren't among those timed here. Free molecules and solids were relaxed in rev-vdW-DF2 too, in cells and meshes of their own, and each method has one cutoff for them and the slab. Atoms count as bonded within 1.22 times the sum of their covalent radii plus 0.1 Å, and hollows of different stacking aren't told apart.", "search": "The learned potential PET-MAD began 18 scans and 40 guesses with the bonds half made, and refined the lowest, which it also tried at 24 other places. Another learned potential climbed from 32 copies of the lowest tops. DFT tried 3 of the lowest paths, and a lower one may exist. Moves between sites and conformers are taken to be faster than the step. One calculator jumped between all these structures, which is the likely cause of any warning on its trajectory's energy.", "known_errors": ["Against 15 barriers of small molecules on Ru, Rh, Ir and NiAl, derived from measurements (three are those of functionals that match molecular beams, one of them RPBE), the mean absolute error was 0.41 eV (46% of the mean size) in rev-vdW-DF2, 0.50 (55%) in r²SCAN+rVV10, 0.35 (39%) in optB88-vdW and 0.16 (18%) in RPBE. On average rev-vdW-DF2 put the 7 from the gas 0.56 eV (77%) too low, the 5 splittings on the surface 0.29 eV (31%) too low and the 3 recombinations 0.28 eV (22%) too high. In rev-vdW-DF2, 29 differences between them of over 0.2 eV (0.87 on average) were 58% off, and 86% had the right sign. So rev-vdW-DF2 missed our pass mark (0.2 eV and 25%, with differences under 50% off and 85% right in sign). RPBE met it. Trends between faces are barely tested. No measured case had a halogen, a precursor or a large ligand, or was on Mo or a silicide.", "A random 162 steps were searched again on PET-MAD alone, about three times as hard and from another seed. In rev-vdW-DF2 its top was over 0.1 eV lower (about 14% of a typical barrier) in 24, and that much higher in 11. Only 10 of the lower ones were converged saddles that lead to the products, and those were at most 0.5 eV lower.", "As a test of the program alone, VASP made r²SCAN+rVV10 single points on the same structures for 1099 steps of smaller fragments without spin. Its barriers differed from our DFT code's by a mean 0.004 eV (0.6% of their mean size), and by at most 0.03."], "outcome": "The top is a saddle that was converged on DFT's forces, with a negative curvature along its mode. DFT relaxations from its two sides gave the structures before and after it. Those could stop at 0.05 eV/Å, so either may be a shelf and no true minimum.", "top_above_the_reactants_eV": {"rev-vdW-DF2": 0.77, "r²SCAN+rVV10": 0.91, "optB88-vdW": 0.82, "RPBE": 0.92, "range": "0.15 eV, 18% of their mean size (0.14 eV without RPBE)"}, "top_above_the_free_molecule_eV": {"rev-vdW-DF2": -0.76, "r²SCAN+rVV10": -0.73, "optB88-vdW": -0.65, "RPBE": 0.77, "range": "1.53 eV, 210% of their mean size (0.11 eV without RPBE)", "signs": "differ, but only by RPBE's"}, "reaction_energy_eV": {"rev-vdW-DF2": -0.58, "r²SCAN+rVV10": -0.7, "optB88-vdW": -0.59, "RPBE": -0.8, "range": "0.22 eV, 33% of their mean size (0.12 eV without RPBE)", "signs": "agree"}, "rates": {"about": "By transition-state theory, at kT/h over the highest in free energy of the top and the two sides, with no tunnelling, diffusion or count of equivalent paths. Where two fragments meet, a constant is per site, and is to be multiplied by both coverages. The adsorbate's atoms vibrate harmonically on a rigid slab, with imaginary modes and those under 50 cm⁻¹ raised to that, which understates the entropy of what is loosely bound.", "°C": [200, 300, 400], "forward": {"rev-vdW-DF2_zero_point_change_to_the_top_eV": -0.18, "rev-vdW-DF2_prefactor_over_the_top_at_300_°C_per_s": "8.9e+12", "log10_rate_constant_per_s": {"rev-vdW-DF2": [6.6, 7.8, 8.6], "r²SCAN+rVV10": [5.1, 6.6, 7.6], "optB88-vdW": [6.1, 7.4, 8.3], "RPBE": [5.0, 6.4, 7.5], "range": [1.6, 1.4, 1.1], "range_without_RPBE": [1.5, 1.2, 1.0]}}, "backward": {"rev-vdW-DF2_zero_point_change_to_the_top_eV": -0.03, "rev-vdW-DF2_prefactor_over_the_top_at_300_°C_per_s": "3.8e+11", "log10_rate_constant_per_s": {"rev-vdW-DF2": [-2.4, 0.0, 1.8], "r²SCAN+rVV10": [-5.2, -2.3, -0.2], "optB88-vdW": [-3.1, -0.6, 1.3], "RPBE": [-6.5, -3.3, -1.1], "range": [4.1, 3.3, 2.9], "range_without_RPBE": [2.8, 2.3, 2.0]}}, "from_the_gas": {"about": "Of an ideal gas that is trapped at every collision, and then either leaves or takes this step, on 15 sites a nm².", "collisions_per_site_and_s_at_10_Pa": [11000.0, 9600.0, 8900.0], "log10_chance_per_collision": {"rev-vdW-DF2": [0.0, 0.0, 0.0], "r²SCAN+rVV10": [0.0, 0.0, -0.1], "optB88-vdW": [0.0, 0.0, -0.2], "RPBE": [-12.7, -11.4, -10.5], "range": [12.7, 11.4, 10.5], "range_without_RPBE": [0.0, 0.0, 0.2]}}}, "in_rev-vdW-DF2": {"apart": {"CH3C(NH)NH2*": "C to 1 Co; N to 2 Co; N to 1 Co", "CH3C(N)NH2*": "N to 3 Co", "H*": "H to 3 Co"}, "along_the_path": {"before": {"eV_against_the_top_on_the_structures_mesh": -0.75, "parting_N6–H7_Å": 1.03, "bonded": "C to 1 Co; N to 2 Co; N to 1 Co"}, "top": {"eV_against_the_top_on_the_structures_mesh": 0.0, "parting_N6–H7_Å": 1.45, "bonded": "C to 1 Co; N to 3 Co; H to 1 Co; N to 1 Co"}, "after": {"eV_against_the_top_on_the_structures_mesh": -1.24, "parting_N6–H7_Å": 3.04, "bonded": "C to 1 Co; N to 3 Co; H to 3 Co; N to 1 Co"}}, "at_the_top": {"bonds_to_the_slab_Å": {"C5–Co(s)": [2.01], "N6–Co(s)": [1.89, 1.9, 1.96], "H7–Co(s)": [1.57], "N8–Co(s)": [2.11]}, "own_bonds_Å": {"C1–C5": 1.5, "C5–N6": 1.38, "C5–N8": 1.47}, "bader_charge_e": -0.54, "bader_charges_e": {"C1": 0.03, "C5": 0.61, "N6": -1.05, "N8": -1.0}, "work_function_eV": {"clean": 5.21, "with_it": 3.86}, "d_band_centre_of_the_bonded_atoms_when_clean_eV": -1.39, "moment_of_the_cell_μB": {"clean": 106.89, "with_it": 105.11}, "largest_move_of_a_slab_atom_Å": 0.13, "wavenumbers_cm-1": "1104i 127 130 185 222 274 302 344 383 460 472 537 615 801 930 957 1001 1116 1156 1309 1353 1417 1426 1542 1692 2898 2989 3023 3281 3402", "structure_Å": "C1 0.00 0.00 3.09; H2 -0.59 0.06 4.03; H3 0.86 -0.67 3.26; H4 0.39 1.00 2.85; C5 -0.86 -0.51 1.97; N6 -1.71 0.30 1.25; H7 -1.63 1.68 1.69; N8 -1.41 -1.86 2.12; H9 -2.33 -1.85 2.59; H10 -0.78 -2.47 2.65; Co(s) -0.32 -0.35 0.04; Co(s) -1.61 1.83 0.13; Co(s) -2.96 -0.34 0.00; Co(s) -1.62 -2.50 0.12"}}, "notes": ["No barrier was sought between the gas and its adsorbed state."], "run_times": ["a search for a fragment's poses with the learned potential PET-MAD (74 atoms): 610 s on 16 vCPUs (Intel Xeon).", "a search for a step's saddles with the learned potential PET-MAD (74 atoms): 719 s on 16 vCPUs (Intel Xeon).", "rev-vdW-DF2 search for a saddle and its ends in our DFT code, with the learned potential PET-MAD choosing the steps, 2 runs (74 atoms): 925 to 2,131 s each on 16 vCPUs (AMD EPYC, Intel Xeon).", "rev-vdW-DF2 relaxation of a slab in our DFT code (64 atoms): 82 s on 16 vCPUs (Intel Xeon).", "rev-vdW-DF2 single point on a slab in our DFT code, with a search for lower electronic states, 3 runs (64 to 74 atoms): 125 to 525 s each on 16 vCPUs (AMD EPYC, Intel Xeon).", "r²SCAN+rVV10 single point on a slab in our DFT code, with a search for lower electronic states, 2 runs (64 to 74 atoms): 301 to 450 s each on 16 vCPUs (AMD EPYC).", "optB88-vdW single point on a slab in our DFT code, with a search for lower electronic states, 2 runs (64 to 74 atoms): 136 to 358 s each on 16 vCPUs (AMD EPYC, Intel Xeon).", "RPBE single point on a slab in our DFT code, with a search for lower electronic states, 2 runs (64 to 74 atoms): 103 to 176 s each on 16 vCPUs (AMD EPYC).", "searches for saddles and their ends with a learned potential, and not DFT (74 atoms): 32 s on one shared H100.", "rev-vdW-DF2 force constants of an adsorbate by finite differences in our DFT code, 2 runs (74 atoms): 975 to 1,441 s each on 16 vCPUs (Intel Xeon)."]}